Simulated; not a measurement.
{"material": "amorphous La₇₂Al₂₈ oxide", "family": "amorphous high-κ oxides", "design": {"base": "La", "second": "Al", "second_percent": 28, "third": null, "third_percent": 0, "fourth": null, "fourth_percent": 0, "nitrogen": 0}, "nominal_atomic_percent": {"Al": 11.2, "La": 28.8, "O": 60.0}, "method": "One cell of this glass, which learned potentials quenched from the melt and DFT then relaxed. One cell's values scatter about the glass's. Springs kept the hot anions from pairing. So fast a quench leaves more disorder than a real glass has, and the composition may really crystallise or unmix. VASP then calculated the cells in r²SCAN+rVV10 at one k-point, without spin. A cell counts as relaxed if no force is over 0.15 eV/Å. A learned potential proposes how the ions follow a strain or a field, and directions in which it slides are pinned. That can leave one cell's modulus a fifth too high. The moduli are Voigt's averages, an upper bound. Neighbours are counted within 1.32 times the cation's usual distance to its three nearest anions, and their means are over the cations. The mean bond length averages each kind of bond's median. The formation energy is from the elements' crystals and molecules, whose runs had their own cutoff and k-meshes, with no correction. The electrons' responses are plain r²SCAN's. The spectrum is of independent electrons on a finer mesh, with the empty bands raised by HSE06's shift. Tauc's line is fitted where α is 30,000 to 200,000 per cm, and no gap is given where it ends well below the cells' lowest transitions. The index is at 633 nm, from ε∞ in a finite field, with that spectrum's dispersion.", "check_against_measurements": {"summary": "Against measurements on dense films and bulk glasses of oxides and oxynitrides, this method's mean error, and its root-mean-square error in a change, were: density 1% low and 5% (45 cases); Young's modulus 18% low and 21% (29 cases); index 1% high and 3% (34 cases); dielectric constant κ 3% low and 37% (76 cases); Tauc gap 13% low and 23% (31 cases, and 1 with no value). Over amorphous materials of all sorts, they were 1% high and 2% for 50 bond lengths, and 1% high and 13% for 53 coordination numbers. No formation energy or thermal conductivity was compared.", "properties": {"density": {"bar": "met", "least_change_taken_as_resolved": "12%"}, "Young's modulus": {"bar": "missed, with an error in a change of 21% (23% among films), against a bar of 11% and 64% for predicting no change", "least_change_taken_as_resolved": "26%"}, "refractive index": {"bar": "missed, with an error in a change of 4.1% among films, against a bar of 3.5% and 19% for predicting no change", "least_change_taken_as_resolved": "7%"}, "dielectric constant κ": {"bar": "missed, with an error in a change of 37% (45% among films), against a bar of 15% and 90% for predicting no change", "least_change_taken_as_resolved": "57%"}, "Tauc gap": {"bar": "missed, with an error in a change of 23%, against a bar of 9% and 39% for predicting no change", "least_change_taken_as_resolved": "26%"}, "mean bond length": {"bar": "missed, with an error in a change of 2.7% among films, against a bar of 2% and 22% for predicting no change", "least_change_taken_as_resolved": "4%"}, "mean coordination number": {"bar": "missed, with an error in a change of 13% (15% among films), against a bar of 10% and 69% for predicting no change", "least_change_taken_as_resolved": "17%"}}}, "known_limit": "In the comparison with measurements, five of nine films with much La or Zr had a calculated κ of 1.6 to 1.8 times the measured one, though two of LaLuO₃ had a third too little. So a rise in κ that comes from adding either may not be real.", "doubts": [], "atoms_in_the_cell": {"Al": 11, "La": 29, "O": 60}, "density_g_per_cm3": 5.538, "youngs_modulus_gpa": 76.422, "mean_coordination": 5.825, "mean_bond_length_angstrom": 2.338, "formation_energy_ev_per_atom": -3.562, "static_dielectric_constant": 21.673, "refractive_index": 1.979, "tauc_gap_ev": 5.271, "bulk_modulus_gpa": 73.494, "shear_modulus_gpa": 28.802, "electronic_dielectric_constant": 3.805, "hse06_gap_between_levels_at_gamma_ev": 5.048, "failures": [], "structure_from_the_learned_potential": {"cubic_cell_side_angstrom": 11.676, "positions_angstrom": {"Al": [[3.415, 8.825, 1.453], [6.869, 6.841, 10.538], [4.572, 10.636, 3.521], [6.614, 1.718, 3.073], [0.614, 7.776, 2.354], [1.702, 11.258, 5.435], [4.211, 9.135, 10.152], [11.14, 3.645, 4.47], [7.201, 6.799, 7.46], [9.853, 8.487, 7.641], [5.39, 2.758, 7.906]], "La": [[4.221, 6.26, 8.359], [1.201, 11.241, 0.873], [5.403, 5.241, 1.621], [6.522, 0.103, 5.811], [10.212, 0.927, 3.232], [3.763, 8.92, 6.239], [5.955, 4.216, 5.234], [10.323, 6.422, 10.558], [8.473, 3.42, 1.249], [10.377, 9.374, 4.158], [10.106, 0.229, 6.823], [9.602, 6.129, 2.959], [0.013, 3.17, 9.274], [2.723, 5.774, 3.71], [2.26, 6.538, 11.531], [6.973, 10.009, 8.947], [3.384, 0.261, 8.169], [0.271, 6.493, 6.272], [3.321, 3.168, 10.776], [2.367, 3.311, 6.395], [9.726, 0.568, 10.682], [0.823, 9.325, 9.216], [3.296, 2.131, 2.75], [8.784, 9.339, 0.988], [5.822, 0.602, 0.001], [7.526, 3.735, 9.738], [0.404, 3.759, 1.329], [9.298, 3.935, 6.814], [6.687, 7.623, 4.471]], "O": [[10.439, 11.06, 1.342], [3.041, 9.046, 11.419], [5.681, 7.47, 6.837], [0.548, 7.564, 4.113], [9.603, 4.653, 9.085], [6.743, 5.994, 8.949], [1.047, 6.145, 1.863], [7.537, 5.206, 2.827], [11.096, 7.434, 8.322], [10.304, 3.355, 2.913], [0.472, 11.318, 10.423], [4.012, 5.359, 10.474], [10.642, 8.137, 1.907], [1.916, 10.276, 6.955], [10.361, 5.124, 5.033], [5.308, 0.559, 3.382], [4.842, 10.787, 10.031], [6.933, 5.344, 11.522], [8.065, 1.214, 2.242], [8.186, 8.135, 7.977], [5.605, 8.055, 10.287], [5.552, 9.658, 4.61], [10.604, 2.453, 11.607], [10.48, 2.317, 5.426], [10.071, 8.164, 5.945], [7.709, 5.812, 6.115], [10.327, 10.044, 8.3], [3.075, 4.111, 1.52], [3.8, 7.127, 1.673], [1.069, 4.566, 10.846], [1.144, 3.991, 4.197], [2.668, 6.512, 6.205], [7.882, 11.553, 7.59], [3.837, 3.688, 4.452], [3.055, 10.706, 4.425], [7.745, 10.817, 11.072], [0.429, 7.801, 10.865], [4.81, 1.509, 6.873], [10.022, 5.201, 0.873], [5.856, 2.863, 1.945], [7.022, 2.284, 4.67], [1.738, 9.071, 2.004], [4.499, 4.182, 7.349], [1.009, 1.471, 2.18], [3.25, 8.488, 8.785], [2.053, 1.139, 6.118], [0.08, 11.148, 4.795], [7.049, 3.231, 7.501], [8.346, 7.715, 10.983], [3.573, 1.247, 0.485], [8.308, 8.327, 3.069], [4.532, 10.044, 1.905], [8.956, 11.231, 4.829], [7.736, 1.987, 11.168], [0.288, 4.283, 7.231], [9.952, 1.795, 8.567], [2.287, 2.377, 8.817], [5.298, 2.355, 9.623], [5.104, 6.125, 3.92], [5.096, 10.465, 7.304]]}}, "structure_relaxed_by_dft": {"cubic_cell_side_angstrom": 11.659, "positions_angstrom": {"Al": [[3.414, 8.821, 1.438], [6.852, 6.814, 10.531], [4.566, 10.618, 3.492], [6.611, 1.701, 3.049], [0.619, 7.774, 2.364], [1.693, 11.235, 5.406], [4.199, 9.113, 10.148], [11.128, 3.641, 4.481], [7.2, 6.793, 7.473], [9.847, 8.486, 7.65], [5.378, 2.755, 7.87]], "La": [[4.222, 6.255, 8.344], [1.246, 11.239, 0.864], [5.385, 5.224, 1.634], [6.518, 0.105, 5.781], [10.205, 0.927, 3.211], [3.76, 8.904, 6.223], [5.973, 4.215, 5.193], [10.297, 6.418, 10.529], [8.455, 3.406, 1.245], [10.349, 9.357, 4.156], [10.096, 0.229, 6.801], [9.585, 6.12, 2.963], [0.02, 3.163, 9.255], [2.718, 5.782, 3.73], [2.265, 6.517, 11.529], [6.935, 9.981, 8.915], [3.389, 0.263, 8.149], [0.279, 6.497, 6.276], [3.324, 3.147, 10.756], [2.381, 3.293, 6.38], [9.712, 0.556, 10.67], [0.842, 9.318, 9.21], [3.279, 2.118, 2.764], [8.766, 9.326, 0.986], [5.819, 0.579, 0.029], [7.5, 3.701, 9.715], [0.393, 3.762, 1.34], [9.28, 3.935, 6.809], [6.697, 7.616, 4.487]], "O": [[10.44, 11.045, 1.322], [3.005, 9.041, 11.395], [5.695, 7.506, 6.869], [0.551, 7.548, 4.123], [9.586, 4.648, 9.068], [6.728, 5.97, 8.945], [1.037, 6.138, 1.874], [7.5, 5.196, 2.868], [11.102, 7.437, 8.314], [10.286, 3.36, 2.928], [0.513, 11.316, 10.399], [3.997, 5.342, 10.454], [10.63, 8.134, 1.929], [1.911, 10.253, 6.923], [10.35, 5.128, 5.028], [5.307, 0.551, 3.354], [4.825, 10.764, 10.023], [6.917, 5.31, 11.511], [8.046, 1.182, 2.203], [8.196, 8.105, 8.026], [5.578, 8.019, 10.292], [5.536, 9.638, 4.585], [10.563, 2.46, 11.6], [10.466, 2.315, 5.435], [10.021, 8.163, 5.948], [7.696, 5.814, 6.118], [10.331, 10.042, 8.3], [3.07, 4.101, 1.518], [3.807, 7.127, 1.67], [1.079, 4.53, 10.842], [1.15, 3.984, 4.207], [2.668, 6.527, 6.208], [7.871, 11.512, 7.563], [3.856, 3.699, 4.426], [3.043, 10.714, 4.376], [7.723, 10.788, 11.045], [0.43, 7.775, 10.851], [4.777, 1.524, 6.828], [9.987, 5.202, 0.878], [5.853, 2.846, 1.923], [7.03, 2.273, 4.636], [1.752, 9.058, 2.021], [4.498, 4.19, 7.334], [1.005, 1.48, 2.187], [3.241, 8.482, 8.775], [2.029, 1.136, 6.084], [0.07, 11.132, 4.766], [7.039, 3.208, 7.468], [8.323, 7.692, 10.992], [3.529, 1.23, 0.498], [8.273, 8.323, 3.054], [4.533, 10.054, 1.862], [8.93, 11.224, 4.809], [7.702, 1.97, 11.141], [0.304, 4.286, 7.216], [9.946, 1.785, 8.556], [2.273, 2.368, 8.798], [5.278, 2.333, 9.585], [5.077, 6.158, 3.938], [5.093, 10.463, 7.281]]}}, "run_times": ["melt and quench on the learned potential PET-MAD-S 1.6, 3 runs (100 atoms): 7,388 to 7,962 s each on 4 vCPUs (AMD EPYC).", "r²SCAN+rVV10 relaxation in VASP, 6 runs (100 atoms): 562 to 898 s each on 16 vCPUs (AMD EPYC, Intel Xeon).", "r²SCAN response to a field in VASP, 4 runs (100 atoms): 1,899 to 4,425 s each on 16 vCPUs (AMD EPYC, Intel Xeon).", "a step, with no result: 5,065 s on 16 vCPUs (AMD EPYC).", "r²SCAN+rVV10 force constants in VASP, 4 runs (100 atoms): 1,024 to 1,398 s each on 16 vCPUs (AMD EPYC, Intel Xeon).", "r²SCAN+rVV10 elastic constants in VASP, 5 runs (100 atoms): 1,385 to 4,356 s each on 16 vCPUs (AMD EPYC).", "HSE06 levels in VASP, 4 runs (100 atoms): 347 to 497 s each on 16 vCPUs (AMD EPYC, Intel Xeon).", "r²SCAN optical spectrum in VASP, 4 runs (100 atoms): 910 to 1,988 s each on 16 vCPUs (AMD EPYC, Intel Xeon).", "melt and quench on the learned potential PET-MAD-S 1.6 (with VASP's single points, to correct its pressure), 3 runs (100 atoms): 7,757 to 8,150 s each on 4 vCPUs (AMD EPYC).", "r²SCAN+rVV10 elastic constants in VASP, with no result: 2,578 s on 16 vCPUs (AMD EPYC)."]}